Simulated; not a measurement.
{"step": "Ir(C2H5)F5* → IrF5* + C2H5*", "face": "IrAl(110)", "about": "Part of a network of reactions for the thermal atomic layer deposition of IrAl on itself. The slab was cut from the crystal at rev-vdW-DF2's lattice (a = 3.006 Å), and is 6.5 Å thick, with its lowest 50% of atoms held and Al and Ir outermost. In rev-vdW-DF2 it had the lowest surface energy, by only 1 to 3%, of 8 endings of 5 low-index faces that aren't polar, each in its smallest cell, at chemical potentials midway between those of the film's equilibria with its two neighbouring solids. In rev-vdW-DF2's tests of this slab with Cl, CO and an adatom, a finer k-mesh than the energies' moved an energy of adsorption by up to 0.04 eV (2.2%), a wider cell (where the site was the same) by 0.02 eV (1.0%), and more held layers by 0.08 eV (4.1%), where the percentages are of those energies' mean size.", "method": "Plane-wave PAW DFT in our DFT code. rev-vdW-DF2 made the structures and vibrations, from starts that learned potentials proposed, and r²SCAN+rVV10, optB88-vdW and RPBE are single points on those structures. optB88-vdW is close kin to rev-vdW-DF2, so their agreement shows little, and RPBE has no dispersion, so it binds large fragments too weakly. A star marks what is adsorbed. Each fragment is alone in its cell on a clean face, where a film that grows is crowded and rough. Energies are electronic, with no zero-point energy unless they say so. The slab is Al32Ir32, with its lowest 32 atoms held, in a cell of 1.02 nm² by 25 Å, with a dipole correction. Its k-mesh is 2×2 shifted for structures and 3×3 for energies, which are extrapolated from a Gaussian smearing of 0.2 eV. Each energy had a search for lower electronic states. rev-vdW-DF2's also tested for a magnet, and the other methods have spin only where it found one. Wavenumbers are with the slab held still, so by the reduced mass the stretch of a bond to one of its atoms is too low, by up to about half where that atom is much the lighter. Reactants and products are each at their lowest found, and apart, from runs that aren't among those timed here. Atoms count as bonded within 1.22 times the sum of their covalent radii plus 0.1 Å, and hollows of different stacking aren't told apart.", "search": "The learned potential PET-MAD began 36 scans and 80 guesses with the bonds half made, and refined the lowest. Another learned potential climbed from 32 copies of the lowest tops. DFT tried 1 of the lowest paths, and a lower one may exist. Moves between sites and conformers are taken to be faster than the step. One calculator jumped between all these structures, which is the likely cause of any warning on its trajectory's energy.", "known_errors": ["Against 15 barriers of small molecules on Ru, Rh, Ir and NiAl, derived from measurements (three are those of functionals that match molecular beams, one of them RPBE), the mean absolute error was 0.41 eV (46% of the mean size) in rev-vdW-DF2, 0.50 (55%) in r²SCAN+rVV10, 0.35 (39%) in optB88-vdW and 0.16 (18%) in RPBE. On average rev-vdW-DF2 put the 7 from the gas 0.56 eV (77%) too low, the 5 splittings on the surface 0.29 eV (31%) too low and the 3 recombinations 0.28 eV (22%) too high. In rev-vdW-DF2, 29 differences between them of over 0.2 eV (0.87 on average) were 58% off, and 86% had the right sign. So rev-vdW-DF2 missed our pass mark (0.2 eV and 25%, with differences under 50% off and 85% right in sign). RPBE met it. Trends between faces are barely tested. No measured case had a halogen, a precursor or a large ligand, or was on Mo or a silicide.", "In all 26 whole reactions that were checked against tabulated enthalpies (of metal halides, carbonyls and RuO₄), all four methods put the way from the gaseous precursor to the film too far uphill, by a mean 1.6 to 1.9 eV a molecule (47% to 57% of the mean size). Their spread doesn't show this error, and how it's shared among the steps is unknown.", "A random 162 steps were searched again on PET-MAD alone, about three times as hard and from another seed. In rev-vdW-DF2 its top was over 0.1 eV lower (about 14% of a typical barrier) in 24, and that much higher in 11. Only 10 of the lower ones were converged saddles that lead to the products, and those were at most 0.5 eV lower.", "As a test of the program alone, VASP made r²SCAN+rVV10 single points on the same structures for 1099 steps of smaller fragments without spin. Its barriers differed from our DFT code's by a mean 0.004 eV (0.6% of their mean size), and by at most 0.03."], "outcome": "On the lowest proposed path DFT couldn't converge this step's saddle, so the barrier is only an estimate, which may be too high or too low. The top is no stationary point: DFT relaxed it with its reacting coordinates held where PET-MAD's path was highest, and with springs on any other bond within the adsorbate that was about to part. Its distances from the slab were held too, as a first relaxation slid away from that point or was otherwise unsound. ", "reaction_energy_eV": {"rev-vdW-DF2": -1.16, "r²SCAN+rVV10": -0.99, "optB88-vdW": -1.16, "signs": "agree"}, "in_rev-vdW-DF2": {"apart": {"Ir(C2H5)F5*": "F to 1 Al (×2); F to 1 Ir", "IrF5*": "Ir to 1 Ir; F to 1 Al (×4)", "C2H5*": "C to 1 Ir"}, "at_the_top": {"bonds_to_the_slab_Å": {"Ir1–Ir(s)": [2.41], "Ir1–Al(s)": [3.09], "F10–Al(s)": [1.78], "F11–Al(s)": [1.78], "F12–Al(s)": [1.91], "F13–Al(s)": [1.76]}, "own_bonds_Å": {"C2–C5": 1.5, "Ir1–F9": 2.01, "Ir1–F10": 2.22, "Ir1–F11": 2.24, "Ir1–F12": 2.21, "Ir1–F13": 2.23}, "bader_charge_e": -2.39, "bader_charges_e": {"Ir1": 1.27, "C2": -0.09, "C5": 0.03, "F9": -0.56, "F10": -0.81, "F11": -0.8, "F12": -0.78, "F13": -0.8}, "work_function_eV": {"clean": 5.22, "with_it": 6.2}, "d_band_centre_of_the_bonded_atoms_when_clean_eV": -1.69, "moment_of_the_cell_μB": 2.18, "largest_move_of_a_slab_atom_Å": 0.38}}, "run_times": ["a search for a fragment's poses with the learned potential PET-MAD (77 atoms): 630 s on 16 vCPUs (AMD EPYC).", "a search for a step's saddles with the learned potential PET-MAD (77 atoms): 3,668 s on 16 vCPUs (Intel Xeon).", "rev-vdW-DF2 search for a saddle and its ends in our DFT code, with the learned potential PET-MAD choosing the steps (77 atoms): 10,189 s on 16 vCPUs (Intel Xeon).", "rev-vdW-DF2 relaxation of a slab in our DFT code (64 atoms): 18 s on 16 vCPUs (AMD EPYC).", "rev-vdW-DF2 single point on a slab in our DFT code, with a search for lower electronic states, 3 runs (64 to 77 atoms): 13 to 870 s each on 16 vCPUs (AMD EPYC, Intel Xeon).", "r²SCAN+rVV10 single point on a slab in our DFT code, with a search for lower electronic states, 2 runs (64 to 77 atoms): 79 to 420 s each on 16 vCPUs (AMD EPYC).", "optB88-vdW single point on a slab in our DFT code, with a search for lower electronic states, 2 runs (64 to 77 atoms): 30 to 170 s each on 16 vCPUs (AMD EPYC).", "RPBE single point on a slab in our DFT code, with a search for lower electronic states, 2 runs (64 to 77 atoms): 19 to 136 s each on 16 vCPUs (AMD EPYC).", "searches for saddles and their ends with a learned potential, and not DFT (77 atoms): 33 s on one shared H100.", "rev-vdW-DF2 relaxation of a held top in our DFT code, with the learned potential PET-MAD choosing the steps (77 atoms): 220 s on 16 vCPUs (AMD EPYC).", "rev-vdW-DF2 force constants of an adsorbate by finite differences in our DFT code, 3 runs (77 atoms): 557 to 1,004 s each on 16 vCPUs (AMD EPYC, Intel Xeon)."]}